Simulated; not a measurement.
{"material": "amorphous SiO₂/largely crystalline HfO₂ with an oxide layer of 50% Al and 50% Tm", "family": "dipole layers between amorphous silica and largely crystalline hafnia", "design": {"dopant": "Tm", "codopant": "Al", "share": 50}, "added_cations_1e14_per_cm2": {"Al": 3.63, "Tm": 3.63}, "method": "Learned potentials made this structure. NEP89 quenched the two films, and PET-MAD relaxed them, and then, with every mass set to 25 u, melted the middle of the stack at 5000 K, held it at 3200 K for 4.5 ps, cooled it to 1400 K in 9 ps and then to 100 K, and relaxed it. r²SCAN in our DFT code at 500 eV (PAW, Γ point, dipole correction) then relaxed it for up to 12 steps, towards 0.12 eV/Å. Atoms tagged 0 stayed where the potentials put them, and those tagged 2 moved as one body. The undoped stacks' and crystalline oxides' values were calculated beforehand in our DFT code, with the same PAW files. A threshold shift is the vacuum step of a blank, which is the same stack with a layer of HfO₂, less this stack's. The learned potential is poor for open 4f shells, so it melted Lu in place of Tm, and only the DFT relaxation tells the two apart. There Tm is trivalent, with its 4f electrons held in the core, so their levels are left out of the gap.", "check_against_measurements": "This method missed its check: for six elements, differences between mean shifts were 0.32 V off, where 0.25 was allowed and predicting no change gives 0.44. That supports a large change's direction, and not its size. The other quantities are unchecked. Measured with Al alone, in other stacks: +40 mV for each 10¹⁴/cm² (Suarez-Segovia et al., IEEE Electron Device Letters), and +0.12 V for 0.56 nm of its oxide (Zheng et al., IEEE Transactions on Electron Devices, 2022). No measured shift was compared for Tm.", "limits": "There is no silicon channel, gate metal or fixed charge, and the layer was put at the interface by hand. The potentials have no explicit long-range electrostatics. PET-MAD's energies favour large dipoles more than r²SCAN's do, so it probably exaggerates differences between layers. The slab's free faces can set its gap. The melt's height is fixed by an assumed volume for each oxide, which the added thickness mostly repeats.", "note": "This is one small glass. Its step scatters from glass to glass by 0.6 to 1.2 V, depending on the layer, so only the mean of many is a prediction. A state's shares are as our DFT code divides it among the atoms, and another division would give other shares.", "caution": "Some of these results are doubtful; see the notes after them.", "zero_of_the_shifts": "The blank only adds HfO₂ to HfO₂, which should shift nothing, yet its vacuum step lies 0.26 ± 0.05 V from that of the stack with no layer, for an unknown cause. So the zero of these shifts is unsure by about that much, and those from the blank were mostly more negative than the measured ones. This layer's mean shift is negative from the blank and positive from the stack with no layer, so the calculation doesn't show which way it moves a threshold.", "threshold_shift_of_all_cells_V": {"mean": -0.088, "standard_error": 0.086, "cells": 127, "mean_from_the_stack_with_no_layer": 0.173}, "r2SCAN": {"vacuum_step_hafnia_less_silica_eV": -1.04, "slab_gap_eV": 4.452, "highest_filled_state_shares": {"Si": 0.0, "O": 0.95, "Hf": 0.04, "Al": 0.0, "Tm": 0.0}, "lowest_empty_state_shares": {"Si": 0.01, "O": 0.5, "Hf": 0.48, "Al": 0.0, "Tm": 0.01}, "threshold_shift_V": -1.362, "largest_force_left_eV_per_angstrom": 0.076, "dopants": {"Al": {"effective_coordination_number": 4.03, "oxygen_bond_angstrom": 1.768, "share_of_its_oxygens_on_Si": 0.53, "share_of_its_oxygens_on_Hf": 0.47}, "Tm": {"effective_coordination_number": 5.34, "oxygen_bond_angstrom": 2.217, "share_of_its_oxygens_on_Si": 0.37, "share_of_its_oxygens_on_Hf": 0.68}}, "Si_O_Si_bridges": 40, "oxygens_on_one_Si": 16, "O_O_bonds": 0}, "structure_from_the_learned_potentials": {"cell_angstrom": [10.5, 10.5, 29.0], "elements": "Si O O O O O Si Si Si O O Si O O O O Si O Si O O Si Si O O O Si O O Si O O Si Si O Si O Si O O Si Si Si O O O O O Si O O O O O O O O O Si O O O Si O Si O Si O O O Si O Hf Hf Hf O O O O O O O O O O O O Hf Hf Hf O O Hf Hf Hf O Hf Hf O Hf Hf O O O O O Hf O O O Hf Hf O Hf O O O Hf O Hf O O O O O O O O Hf O O O O O O Hf Hf Hf O Hf O O O O O Al Tm Tm Al Al O O O O O Tm O O O Tm O O O Al", "tags": "11100010111010010101100000010100011110001100100101010010101101101001010122221122211221111112112221212121112211112111221221111222221221212221112211111111111111111111", "positions_angstrom": [[9.68, 7.951, 10.94], [9.335, 4.967, 9.826], [4.34, 0.621, 10.072], [1.648, 9.165, 5.716], [3.771, 7.743, 5.338], [7.476, 1.032, 5.979], [0.33, 5.103, 13.436], [8.667, 5.42, 8.393], [7.624, 9.236, 13.983], [1.057, 3.902, 14.294], [4.976, 6.741, 11.826], [5.131, 8.196, 6.126], [0.291, 0.842, 13.013], [7.151, 5.95, 8.273], [3.136, 3.356, 7.282], [7.592, 9.745, 12.436], [9.757, 3.975, 6.37], [8.605, 6.976, 11.606], [4.71, 3.02, 7.254], [3.917, 4.628, 13.01], [1.529, 4.465, 9.433], [0.182, 9.459, 6.332], [2.316, 7.725, 6.035], [6.136, 0.165, 8.002], [9.752, 8.157, 5.995], [8.655, 4.036, 7.559], [6.038, 0.501, 6.442], [2.087, 0.089, 11.2], [9.465, 2.635, 5.565], [0.374, 5.311, 10.292], [4.958, 1.707, 6.316], [1.26, 6.576, 5.616], [10.224, 6.617, 6.18], [3.653, 0.221, 11.487], [9.9, 5.142, 16.211], [4.916, 5.852, 13.185], [5.107, 10.477, 18.813], [5.891, 5.716, 7.284], [1.317, 1.88, 8.583], [0.708, 3.971, 7.087], [5.662, 1.129, 9.277], [4.761, 8.109, 11.082], [0.189, 0.71, 8.742], [9.818, 6.382, 7.752], [7.688, 1.544, 18.057], [0.458, 9.828, 7.908], [9.933, 0.17, 5.617], [6.464, 5.468, 13.377], [9.016, 1.282, 6.333], [0.673, 4.827, 11.852], [6.062, 6.858, 6.11], [10.323, 0.595, 10.307], [9.345, 1.273, 7.954], [4.539, 5.926, 8.175], [3.631, 7.793, 9.967], [2.402, 7.455, 7.645], [8.69, 9.006, 10.11], [9.585, 5.311, 5.442], [0.538, 0.016, 11.649], [6.138, 8.677, 10.462], [4.741, 8.423, 7.696], [3.921, 1.242, 12.699], [5.938, 5.17, 17.217], [5.104, 2.772, 8.798], [7.362, 9.69, 10.798], [5.697, 9.625, 5.619], [1.774, 3.389, 8.152], [0.345, 6.967, 10.287], [5.662, 4.224, 6.684], [2.211, 9.839, 14.472], [3.788, 7.325, 8.452], [6.91, 0.711, 10.307], [4.438, 4.524, 23.222], [7.938, 9.777, 23.24], [6.187, 1.86, 22.125], [7.938, 0.745, 21.847], [2.718, 4.767, 19.858], [0.88, 6.471, 14.134], [6.189, 8.482, 23.609], [4.439, 3.271, 21.637], [7.941, 8.526, 21.654], [1.031, 5.58, 18.278], [4.485, 7.903, 18.588], [6.185, 5.672, 23.654], [6.184, 0.426, 23.661], [9.299, 4.785, 19.542], [6.126, 2.434, 19.905], [9.557, 6.913, 15.436], [3.44, 9.593, 17.937], [2.991, 6.315, 18.446], [8.878, 7.458, 17.187], [4.438, 0.744, 21.84], [8.24, 6.627, 18.892], [0.748, 4.06, 19.643], [4.437, 9.778, 23.237], [0.937, 0.745, 21.84], [0.937, 4.526, 23.227], [8.055, 3.129, 19.416], [4.44, 8.524, 21.653], [1.168, 4.498, 16.445], [7.936, 4.524, 23.225], [1.962, 8.102, 17.674], [2.687, 0.428, 23.658], [8.102, 7.632, 14.115], [0.242, 8.508, 15.523], [3.483, 2.364, 15.064], [2.689, 7.114, 22.134], [9.684, 3.232, 23.6], [9.859, 2.25, 19.853], [2.532, 2.179, 19.91], [4.135, 3.388, 19.592], [0.871, 8.488, 19.496], [9.69, 8.485, 23.61], [5.857, 8.769, 19.66], [1.054, 3.071, 17.86], [2.173, 10.081, 19.448], [7.938, 6.0, 21.842], [9.687, 1.863, 22.129], [7.432, 8.938, 18.595], [9.689, 7.115, 22.135], [2.689, 5.673, 23.655], [10.448, 0.853, 16.532], [6.514, 6.904, 20.009], [2.529, 0.588, 17.044], [2.434, 7.32, 20.097], [2.689, 3.233, 23.592], [0.933, 3.272, 21.643], [9.689, 0.428, 23.662], [2.688, 1.861, 22.123], [7.937, 3.272, 21.64], [6.124, 9.152, 14.599], [9.687, 5.673, 23.655], [0.939, 5.997, 21.841], [4.383, 6.898, 14.347], [0.938, 8.523, 21.653], [1.105, 1.047, 18.365], [0.938, 9.779, 23.236], [6.188, 7.115, 22.133], [6.186, 3.23, 23.594], [0.32, 10.406, 14.851], [6.152, 6.669, 16.626], [9.726, 7.367, 19.996], [4.439, 5.997, 21.836], [2.688, 8.485, 23.607], [4.196, 9.286, 12.057], [5.905, 1.346, 18.041], [2.312, 7.732, 15.27], [2.778, 3.02, 13.262], [5.395, 7.774, 15.505], [4.799, 2.688, 16.129], [7.253, 4.777, 18.159], [0.039, 8.974, 11.904], [8.636, 10.051, 14.946], [4.536, 2.519, 17.863], [9.236, 5.272, 13.682], [8.659, 10.18, 17.347], [10.236, 10.032, 18.741], [5.611, 1.091, 16.198], [5.7, 4.143, 16.017], [4.164, 0.192, 14.762], [4.701, 5.1, 18.324], [2.692, 5.796, 16.377], [4.102, 8.847, 16.086], [7.942, 6.198, 12.968]]}, "structure_after_r2SCAN": {"cell_angstrom": [10.5, 10.5, 29.0], "elements": "Si O O O O O Si Si Si O O Si O O O O Si O Si O O Si Si O O O Si O O Si O O Si Si O Si O Si O O Si Si Si O O O O O Si O O O O O O O O O Si O O O Si O Si O Si O O O Si O Hf Hf Hf O O O O O O O O O O O O Hf Hf Hf O O Hf Hf Hf O Hf Hf O Hf Hf O O O O O Hf O O O Hf Hf O Hf O O O Hf O Hf O O O O O O O O Hf O O O O O O Hf Hf Hf O Hf O O O O O Al Tm Tm Al Al O O O O O Tm O O O Tm O O O Al", "tags": "11100010111010010101100000010100011110001100100101010010101101101001010122221122211221111112112221212121112211112111221221111222221221212221112211111111111111111111", "positions_angstrom": [[9.686, 7.971, 10.879], [9.362, 4.966, 9.813], [4.344, 0.599, 10.016], [1.648, 9.165, 5.716], [3.771, 7.743, 5.338], [7.476, 1.032, 5.979], [0.417, 5.151, 13.397], [8.667, 5.42, 8.393], [7.722, 9.282, 13.886], [1.149, 3.957, 14.255], [5.164, 6.765, 11.758], [5.131, 8.196, 6.126], [0.428, 0.884, 12.938], [7.151, 5.95, 8.273], [3.136, 3.356, 7.282], [7.655, 9.785, 12.343], [9.757, 3.975, 6.37], [8.6, 6.993, 11.513], [4.71, 3.02, 7.254], [3.983, 4.69, 12.895], [1.551, 4.48, 9.408], [0.182, 9.459, 6.332], [2.316, 7.725, 6.035], [6.136, 0.165, 8.002], [9.752, 8.157, 5.995], [8.655, 4.036, 7.559], [6.038, 0.501, 6.442], [2.119, -0.067, 11.1], [9.465, 2.635, 5.565], [0.4, 5.335, 10.264], [4.958, 1.707, 6.316], [1.26, 6.576, 5.616], [10.224, 6.617, 6.18], [3.665, 0.177, 11.426], [10.016, 5.262, 16.145], [5.023, 5.875, 13.119], [5.264, 10.538, 18.723], [5.891, 5.716, 7.284], [1.317, 1.88, 8.583], [0.708, 3.971, 7.087], [5.67, 1.142, 9.264], [4.849, 8.124, 11.032], [0.189, 0.71, 8.742], [9.818, 6.382, 7.752], [7.843, 1.594, 17.972], [0.458, 9.828, 7.908], [9.933, 0.17, 5.617], [6.554, 5.44, 13.341], [9.016, 1.282, 6.333], [0.742, 4.86, 11.813], [6.062, 6.858, 6.11], [10.341, 0.614, 10.305], [9.345, 1.273, 7.954], [4.539, 5.926, 8.175], [3.665, 7.78, 9.973], [2.402, 7.455, 7.645], [8.729, 9.037, 10.022], [9.585, 5.311, 5.442], [0.588, -0.003, 11.607], [6.18, 8.732, 10.352], [4.741, 8.423, 7.696], [3.904, 1.248, 12.594], [6.09, 5.236, 17.117], [5.104, 2.772, 8.798], [7.406, 9.734, 10.716], [5.697, 9.625, 5.619], [1.774, 3.389, 8.152], [0.366, 6.99, 10.244], [5.662, 4.224, 6.684], [2.329, 9.897, 14.409], [3.788, 7.325, 8.452], [6.936, 0.767, 10.273], [4.584, 4.594, 23.12], [8.084, 9.846, 23.138], [6.334, 1.929, 22.023], [8.084, 0.814, 21.746], [2.865, 4.83, 19.751], [0.984, 6.526, 14.058], [6.336, 8.552, 23.507], [4.585, 3.34, 21.535], [8.088, 8.595, 21.552], [1.162, 5.672, 18.204], [4.627, 7.969, 18.498], [6.332, 5.741, 23.552], [6.331, 0.495, 23.559], [9.44, 4.855, 19.45], [6.276, 2.497, 19.796], [9.644, 7.004, 15.343], [3.587, 9.666, 17.847], [3.156, 6.38, 18.362], [9.001, 7.589, 17.087], [4.584, 0.813, 21.738], [8.378, 6.714, 18.794], [0.886, 4.142, 19.562], [4.584, 9.848, 23.135], [1.084, 0.814, 21.738], [1.084, 4.595, 23.125], [8.21, 3.195, 19.315], [4.587, 8.593, 21.551], [1.272, 4.595, 16.4], [8.083, 4.593, 23.123], [2.115, 8.166, 17.569], [2.834, 0.498, 23.556], [8.169, 7.674, 14.013], [0.364, 8.566, 15.45], [3.662, 2.414, 14.946], [2.836, 7.183, 22.032], [9.831, 3.302, 23.498], [10.012, 2.322, 19.755], [2.676, 2.242, 19.798], [4.28, 3.454, 19.492], [1.018, 8.545, 19.39], [9.837, 8.554, 23.508], [5.995, 8.831, 19.579], [1.179, 3.147, 17.77], [2.326, 10.142, 19.35], [8.085, 6.069, 21.74], [9.834, 1.932, 22.027], [7.591, 8.984, 18.545], [9.836, 7.185, 22.033], [2.836, 5.742, 23.553], [10.588, 0.908, 16.449], [6.66, 6.961, 19.911], [2.69, 0.667, 16.949], [2.581, 7.39, 20.0], [2.836, 3.302, 23.49], [1.08, 3.341, 21.541], [9.835, 0.497, 23.56], [2.834, 1.931, 22.021], [8.084, 3.342, 21.538], [6.232, 9.223, 14.52], [9.834, 5.742, 23.553], [1.086, 6.066, 21.739], [4.497, 6.94, 14.261], [1.085, 8.592, 21.551], [1.261, 1.12, 18.281], [1.084, 9.848, 23.134], [6.335, 7.184, 22.031], [6.333, 3.3, 23.492], [0.446, 10.459, 14.781], [6.29, 6.738, 16.519], [9.872, 7.431, 19.896], [4.586, 6.067, 21.734], [2.834, 8.554, 23.505], [4.29, 9.289, 12.026], [6.057, 1.418, 17.964], [2.424, 7.788, 15.221], [2.848, 3.062, 13.188], [5.509, 7.829, 15.405], [4.96, 2.74, 16.033], [7.412, 4.86, 18.045], [0.013, 8.986, 11.885], [8.768, 10.087, 14.819], [4.69, 2.588, 17.765], [9.324, 5.33, 13.621], [8.804, 10.212, 17.258], [10.389, 10.1, 18.652], [5.757, 1.141, 16.121], [5.838, 4.206, 15.924], [4.291, 0.242, 14.675], [4.864, 5.168, 18.232], [2.822, 5.854, 16.299], [4.228, 8.901, 15.993], [8.004, 6.21, 12.908]]}, "notes_on_the_results": {"known_limit": "Where our DFT code holds a lanthanide's 4f shell in the core, it uses pslibrary's PAW files with an added f projector. That projector was set by agreement with VASP, so a repeat in VASP isn't wholly independent. "}, "run_times": ["melt and quench of 2 cells with the learned potential PET-MAD, 64 runs (164 atoms): 3,037 to 5,929 s each on 4 vCPUs (AMD EPYC, Intel Xeon).", "r²SCAN relaxation in our DFT code, 127 runs (164 atoms): 94 to 840 s each on 16 vCPUs (AMD EPYC, Intel Xeon).", "HSE06 single point in our DFT code, 4 runs (164 atoms): 530 to 1,198 s each on 16 vCPUs (AMD EPYC, Intel Xeon)."]}